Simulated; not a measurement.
{"formula": "Bi2OS2", "space_group": "Ibam", "property": "refractive index and optical absorption", "method": {"name": "r²SCAN with spin–orbit coupling, by independent particles, with the shift that would give HSE06's gap without the coupling, and without excitons, local fields or phonons", "program": "dft", "known_error": "In our tests it missed 15 measured gaps of compounds of Tl, Pb or Bi by 0.4 eV on average, mostly too low, and eight refractive indices were 4% too high."}, "notes": ["Each transition is smeared by 0.1 eV, which limits how well an onset is placed.", "Local fields would lower the index and the absorption most for light polarised perpendicular to its layers. In our tests on four layered semiconductors, that index less the one within the layers was 0.2 to 0.6 too high, so a large birefringence may be half the real one, and a small one many times too small or of the wrong sign.", "The remaining notes are on the crystal's structure and ground state.", "Without spin–orbit coupling, the gap in r²SCAN+rVV10 of a compound of Pb, Bi or Po can be far wider than the real one, as it is in PbTe and Bi₂Te₃.", "With spin–orbit coupling a gap in r²SCAN+rVV10 is usually too narrow, so it needn't be nearer the real one than the gap without."], "caution": "Some of these results are doubtful; see the notes after them.", "values": {"refractive_index_at_long_wavelengths": 3.55, "electronic_permittivity": 12.6, "refractive_index_at_589_nm": 4.75, "refractive_index_at_589_nm_by_polarisation": {"along a": 3.92, "along b": 5.57, "along c": 4.64}, "birefringence_at_long_wavelengths": 0.77, "birefringence_at_589_nm": 1.646, "abbe_number": null, "onset_of_direct_absorption_at_1_per_μm_eV": 1.74, "onset_above_band_gap_eV": 0.29, "onset_of_direct_absorption_at_10_per_μm_eV": 1.98, "direct_absorption_at_589_nm_per_μm": 16, "efficiency_of_an_ideal_solar_cell_0.5_μm_thick_by_direct_absorption_percent": 22.2}, "structure": {"cell": {"a": 6.828, "b": 11.128, "c": 5.698}, "sites": [["Bi", "8j", 0.2225, 0.0954, 0], ["O", "4a", 0, 0, 0.25], ["S", "8j", 0.1516, 0.3691, 0]], "relaxed_in": "r²SCAN+rVV10", "starting_structure": "a calculated one from the Alexandria database"}, "ground_state": {"method": "r²SCAN+rVV10", "program": "dft", "energy_above_hull_meV_per_atom": 78, "magnetic_order": "none"}, "notes_on_the_results": {"notes": ["Every transition is moved up by 0.45 eV, which without the coupling would make the least direct gap 2.26 eV, as in HSE06. The coupling narrows r²SCAN's least direct gap by 0.52 eV, to 1.29 eV, which the shift makes 1.74 eV. It narrows r²SCAN's band gap by 0.47 eV, and the same change turns the 1.92 eV in HSE06 into 1.46 eV.", "Some polarisation reaches 1 per μm at 1.74 eV, and at 1.93 eV all of them do, a spread of 0.19 eV. By axis, it is first reached at 1.93 eV along a, 1.74 eV along b and 1.74 eV along c.", "Up to 9 eV, the mean ε₂, smoothed, has a peak of 20 at 2.8 eV.", "Light of 589 nm lies above the direct gap, so the index there is the real part of a complex one, which we haven't tested and which can change fast with the wavelength. The mean index rises by 0.1162 from 656 to 486 nm, for an Abbe number of 32.3, which doesn't count, since the crystal absorbs at or near those wavelengths.", "Sunlight (AM1.5G) offers 30.6 mA/cm² above the band gap of 1.46 eV, of which a film 500 nm thick on a mirror, with no reflection at its front, absorbs 21.0 by direct transitions. With only the radiative loss of a perfect absorber with that gap, a film's efficiency would be 22.2%.", "Without the coupling, by the same functional and shift, absorption would reach 1 per μm at 2.28 eV, which is 0.36 eV above its band gap of 1.92 eV; the index at 589 nm would be 3.99; a film's efficiency would be 13.6%.", "The remaining notes are on the crystal's structure and ground state.", "The crystal lies 78 meV per atom above another structure of this formula, one from the Materials Project in space group P4/nmm."]}, "run_times": {"this_property": ["r²SCAN single point, 2 runs (10 atoms): 7 s (48 k-points) and 10 s (200 k-points) on 4 vCPUs (AMD EPYC).", "r²SCAN single point with band energies, 3 runs (10 atoms, 48 k-points): from 11 s (bands at 45 k-points) to 15 s (bands at 66 k-points) on 4 vCPUs (AMD EPYC), summing to 39 s.", "HSE06 single point with band energies (10 atoms, 48 k-points, bands at 7 k-points): 21 s on 16 vCPUs (AMD EPYC).", "r²SCAN+SOC single point with band energies (10 atoms, 48 k-points, with a search for the band edges over many further k-points): 11 s on 16 vCPUs (AMD EPYC).", "r²SCAN+SOC single point with independent-particle optics (10 atoms, 75 k-points, 4,800-point k-mesh for the optics, 84 empty bands): 16 min on 32 vCPUs (AMD EPYC).", "r²SCAN single point with independent-particle optics (10 atoms, 75 k-points, 4,800-point k-mesh for the optics, 42 empty bands): 2.5 min on 16 vCPUs (AMD EPYC).", "r²SCAN single point with independent-particle optics (10 atoms, 75 k-points, 42 empty bands): 1.8 min on 4 vCPUs (AMD EPYC).", "Together these used 9.7 vCPU-hours."]}}